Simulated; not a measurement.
{"formula": "YNi4Au8", "space_group": "I4/mmm", "property": "magnetic ground state among collinear orders", "method": {"name": "r²SCAN", "program": "dft", "known_error": "On metals of V to Ni other than oxides and halides in our tests, it told rightly whether a magnet has a net moment or is an antiferromagnet in 82 of 96, made strong magnets' net moments 14% too large on average, and gave moments to 13 of 22 that have no magnetic order. Its competing phases and elements may have used any of our builds. Put on one zero, their energies agreed within 0.13 meV per atom in nine of ten, but about one magnetic run in fifty ended in another state."}, "notes": ["The moments are spins alone, and a site's is that within a sphere whose radius is about 0.4 of its atom's shortest bond.", "The values with spin–orbit coupling rest on a further run, with no atom moved and the spins started along c. All the others leave it out.", "Plain r²SCAN's moments in the antiferromagnetic metals that we tested were about right where the measured ones are large, but 1 to 2 μB too high where those are about 2 μB or less. Plain r²SCAN also gives moments, small or large, to many metals that have no magnetic order."], "caution": "Some of these results are doubtful; see the notes after them.", "values": {"magnetic_order": "antiferromagnetic", "kind_of_order_is_decided_in_this_method": false, "net_moment_μB_per_formula_unit": 0.0, "site_moments_μB": {"Ni": [0.38, -0.38, 0.0]}, "with_spin_orbit": {"sizes_of_spin_moments_μB": {"Ni": {"from": 0.0, "to": 0.43}}}, "without_it_on_the_same_k_points": {"sizes_of_spin_moments_μB": {"Ni": {"from": 0.0, "to": 0.47}}}, "list_of_orders": [{"order": "the ground state's order (spins opposed in all of the Ni–Ni pairs at 4.48 Å, half at 5.19 Å and all at 5.24 Å)", "energy_meV_per_magnetic_atom": -1.1}, {"order": "spins opposed in none of the Ni–Ni pairs at 2.62 Å, all at 4.48 Å, all at 5.19 Å and none at 5.24 Å", "energy_meV_per_magnetic_atom": -0.4}, {"order": "spins opposed in all of the Ni–Ni pairs at 2.62 Å, none at 4.48 Å, all at 5.19 Å and none at 5.24 Å", "energy_meV_per_magnetic_atom": -0.2}, {"order": "parallel spins (0.1 μB on Ni)", "energy_meV_per_magnetic_atom": 0}]}, "structure": {"cell": {"a": 8.967, "c": 5.243}, "sites": [["Y", "2a", 0, 0, 0], ["Ni", "8f", 0.25, 0.25, 0.25], ["Au", "8i", 0.3312, 0, 0], ["Au", "8j", 0.28, 0.5, 0]], "relaxed_in": "r²SCAN", "starting_structure": "a calculated one from the Alexandria database"}, "ground_state": {"method": "r²SCAN", "program": "dft", "energy_above_hull_meV_per_atom": 41}, "notes_on_the_results": {"notes": ["By their coarse meshes of k-points, the list's energies can be several meV off.", "The magnetic order is undecided, since the lowest states are too close to rank with confidence. The values are for one of them. Spins are opposed in all of the Ni–Ni pairs at 4.48 Å and in half at 5.19 Å. Only some starts reach its moments, and DFT often gives such a metal moments that the real one lacks, so this one's may not be real.", "This is the lowest state found from ten collinear starts. The list's distances and energies, per magnetic atom, are from rougher runs with fewer k-points, on the structure relaxed from parallel spins. With the full k-points, and relaxed only where that promised a gain, this state lies 2.3 meV per magnetic atom below the state without moments. Relaxing this order promised next to no gain, so its structure is the one to which the parallel start relaxed. The list leaves out further states, from +0.9 up. The atoms that count as magnetic here are half of the Ni."]}}